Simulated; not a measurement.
{"material": "C2/m NbTe₂(20-1) on Fm-3m Al(111)", "family": "joints between two conductors", "design": {"substrate": "Al", "film": "NbTe2", "fit": 1}, "method": "One abrupt interface between two stoichiometric slabs in vacuum, at 0 K, with the film strained to the substrate. Each crystal was relaxed beforehand in r²SCAN+rVV10 in VASP. The learned potential PET-MAD ranked its faces and endings, and with D3 chose the arrangement, and but for a ferromagnet set the film's thinning and inner displacements and each slab's far face, which DFT holds as they are. r²SCAN+rVV10 in our DFT code (PAW, 480 eV, dipole correction) relaxed up to 6 Å on each side of the interface, and the same atoms of each slab alone, for up to three pairs of endings. The values are those of the pair with the highest work of separation less what its two cuts cost in the potential.", "check_against_measurements": {"summary": "The works were compared with published values for 30 pairs. The 6 pairs of solid elements, whose values rest on estimated surface energies, were 0.27 J/m² off (root mean square), but the 24 of a metal on a carbide, nitride or boride, mostly measured as liquid drops and then raised by 28% (the median by which the solid metals' calculated surface energies exceed their liquids' measured surface tensions), were 1.3 J/m² too high on average, and their differences hardly beat predicting none (1.15 against 1.26 J/m²). The work functions of 41 faces, nearly all of elements, were 0.31 eV off, and 0.11 eV too low on average. Works between other compounds, and the distance, are unchecked. About a fifth of the library was added after this comparison: most of its magnets, ordered alloys and semimetals, every crystal of over 24 atoms, and those with Pr, Nd or a noble gas.", "properties": {"work of separation": {"bar": "missed, with an error in a change of 1.18 J/m², against a bar of 0.45 and 1.44 for predicting no change", "least_change_taken_as_resolved": "1.45 J/m²"}, "contact potential": {"bar": "missed, with an error in a change of 0.41 eV, against a bar of 0.30 and 0.82 for predicting no change", "least_change_taken_as_resolved": "0.45 eV"}}}, "warnings": ["Nothing tests whether the two crystals would react, or whether this interface could be grown. Other faces, endings or oxygen contents can give very different values."], "substrate": {"formula": "Al", "space_group": "Fm-3m", "lattice_lengths_A": [3.978, 3.978, 3.978], "face": "(111)", "cells_in_the_ending": 1, "outer_planes_before_relaxing": "Al, Al at 2.3 Å", "bare_work_function_eV": 4.11}, "film": {"formula": "NbTe2", "space_group": "C2/m", "lattice_lengths_A": [14.805, 3.678, 9.427], "face": "(20-1)", "cells_in_the_ending": 1, "outer_planes_before_relaxing": "Te₂, Te at 0.6 Å, Nb₃ at 2.0 Å", "bare_work_function_eV": 5.04}, "fit": "3 cells of NbTe₂(20-1) on 16 of Al(111), with [010] along [10-1], in 109.6 Å² and 150 atoms; the film is strained by +2.0% and +0.1% in the plane and −0.8% along its normal", "values": {"work_of_separation_J_per_m2": 0.67, "shortest_distance_across_A": 2.87, "contact_potential_eV": 0.92}, "standard_errors": {}, "definitions": {"work_of_separation_J_per_m2": "The energy to part the interface into two relaxed slabs, with the film still strained.", "shortest_distance_across_A": "The shortest distance between an atom of the substrate and one of the film.", "contact_potential_eV": "The film's work function less the substrate's, on the bare faces that join."}, "search": ["the learned potential PET-MAD, with D3's dispersion, relaxed 32 placings, and has a work of separation of 0.93 J/m² for this one", "NbTe₂ ends, before relaxing and in one cell of its face, in Te₂, Te at 0.6 Å, Nb₃ at 2.0 Å"], "other_endings": [], "bonding": "shortest distance across 2.87 Å (Te–Al, the film's atom first); contacts within 1.17 times their covalent radii and 0.7 Å of both atoms' shortest: Te–Al 5.5 per nm² at 2.87–2.98 Å", "structure": {"cell_A": [[11.251, 0.0, 0.0], [-5.625, 9.743, 0.0], [0.0, 0.0, 38.4]], "symbols": "Al Al Al Al Al Al Al Al Al Al Al Al Al Al Al Al Al Al Al Al Al Al Al Al Al Al Al Al Al Al Al Al Al Al Al Al Al Al Al Al Al Al Al Al Al Al Al Al Al Al Al Al Al Al Al Al Al Al Al Al Al Al Al Al Al Al Al Al Al Al Al Al Al Al Al Al Al Al Al Al Al Al Al Al Al Al Al Al Al Al Al Al Al Al Al Al Te Te Te Nb Nb Nb Te Te Te Te Te Te Nb Nb Nb Te Te Te Te Te Te Nb Nb Nb Te Te Te Te Te Te Nb Nb Nb Te Te Te Te Te Te Nb Nb Nb Te Te Te Te Te Te Nb Nb Nb Te Te Te", "substrate_atoms": 96, "positions_from_the_learned_potential_A": [[1.4, 0.8, 6.84], [0.0, 1.62, 9.16], [0.0, 0.0, 11.46], [1.41, 0.81, 13.75], [-0.01, 1.67, 16.02], [-0.02, 0.05, 18.23], [-0.0, 3.24, 6.84], [-1.4, 4.06, 9.16], [-1.41, 2.44, 11.46], [-0.0, 3.25, 13.75], [-1.4, 4.09, 16.13], [-1.43, 2.48, 18.43], [-1.41, 5.67, 6.84], [-2.81, 6.49, 9.16], [8.44, 4.87, 11.46], [-1.41, 5.68, 13.75], [-2.8, 6.48, 16.06], [8.38, 4.86, 18.64], [-2.81, 8.11, 6.84], [-4.22, 8.93, 9.16], [7.03, 7.31, 11.46], [-2.81, 8.12, 13.75], [-4.22, 8.93, 16.01], [-4.2, 7.3, 18.3], [4.22, 0.8, 6.84], [2.81, 1.62, 9.16], [2.81, 0.0, 11.46], [4.22, 0.81, 13.75], [2.79, 1.64, 16.03], [2.81, 0.01, 18.27], [2.81, 3.24, 6.84], [1.41, 4.06, 9.16], [1.41, 2.44, 11.46], [2.81, 3.25, 13.75], [1.4, 4.1, 16.1], [1.39, 2.52, 18.36], [1.4, 5.67, 6.84], [0.0, 6.49, 9.16], [-0.0, 4.87, 11.46], [1.41, 5.68, 13.75], [0.0, 6.48, 16.08], [-0.01, 4.88, 18.73], [-0.0, 8.11, 6.84], [-1.4, 8.93, 9.16], [-1.41, 7.31, 11.46], [-0.0, 8.12, 13.75], [-1.41, 8.92, 16.02], [-1.39, 7.26, 18.37], [7.03, 0.8, 6.84], [5.63, 1.62, 9.16], [5.63, 0.0, 11.46], [7.03, 0.81, 13.75], [5.62, 1.62, 16.03], [-0.02, 9.72, 18.29], [5.62, 3.24, 6.84], [4.22, 4.06, 9.16], [4.22, 2.44, 11.46], [5.63, 3.25, 13.75], [4.2, 4.08, 16.05], [4.21, 2.46, 18.27], [4.22, 5.67, 6.84], [2.81, 6.49, 9.16], [2.81, 4.87, 11.46], [4.22, 5.68, 13.75], [2.8, 6.48, 16.07], [2.86, 4.87, 18.66], [2.81, 8.11, 6.84], [1.41, 8.93, 9.16], [1.41, 7.31, 11.46], [2.81, 8.12, 13.75], [1.4, 8.91, 16.03], [1.39, 7.28, 18.42], [9.84, 0.8, 6.84], [8.44, 1.62, 9.16], [8.44, 0.0, 11.46], [9.84, 0.81, 13.75], [8.45, 1.64, 16.03], [8.41, 0.02, 18.28], [8.44, 3.24, 6.84], [7.03, 4.06, 9.16], [7.03, 2.44, 11.46], [8.44, 3.25, 13.75], [7.05, 4.08, 16.05], [7.02, 2.45, 18.26], [7.03, 5.67, 6.84], [5.63, 6.49, 9.16], [5.63, 4.87, 11.46], [7.03, 5.68, 13.75], [5.62, 6.5, 16.04], [5.62, 4.86, 18.31], [5.62, 8.11, 6.84], [4.22, 8.93, 9.16], [4.22, 7.31, 11.46], [5.63, 8.12, 13.75], [4.21, 8.93, 16.01], [4.18, 7.3, 18.32], [7.47, 0.37, 31.56], [-1.9, 3.48, 31.52], [-3.78, 6.82, 31.01], [3.72, 9.46, 29.66], [7.47, 2.48, 29.61], [-1.9, 5.26, 29.52], [-1.9, 7.88, 28.21], [9.35, 1.53, 27.71], [7.47, 4.57, 27.64], [-3.83, 6.96, 24.91], [7.48, 0.22, 24.73], [-1.94, 3.57, 24.31], [-2.03, 6.21, 23.04], [-0.2, 9.07, 22.94], [7.28, 2.08, 22.86], [7.47, 4.67, 21.44], [-1.92, 7.96, 21.04], [9.37, 1.48, 21.12], [3.72, 0.37, 31.56], [5.6, 3.48, 31.52], [3.72, 6.82, 31.01], [-0.03, 9.46, 29.66], [3.72, 2.48, 29.61], [5.6, 5.26, 29.52], [5.6, 7.88, 28.21], [5.6, 1.53, 27.71], [3.72, 4.57, 27.64], [3.81, 6.99, 24.93], [3.66, 0.27, 24.84], [5.56, 3.67, 24.34], [5.6, 6.28, 22.94], [-3.83, 9.02, 22.9], [3.75, 2.07, 22.85], [3.7, 4.68, 21.45], [5.62, 8.0, 20.86], [5.55, 1.34, 20.9], [-0.03, 0.37, 31.56], [1.85, 3.48, 31.52], [-0.03, 6.82, 31.01], [-3.78, 9.46, 29.66], [-0.03, 2.48, 29.61], [1.85, 5.26, 29.52], [1.85, 7.88, 28.21], [1.85, 1.53, 27.71], [-0.03, 4.57, 27.64], [-0.04, 6.91, 24.82], [0.01, 0.27, 24.88], [1.91, 3.65, 24.4], [2.0, 6.26, 23.07], [3.94, 8.98, 22.89], [0.13, 2.08, 22.93], [0.01, 4.72, 21.6], [1.85, 8.07, 21.14], [1.87, 1.4, 20.96]], "relaxed_positions_A": [[1.4, 0.8, 6.84], [0.0, 1.62, 9.16], [0.0, 0.0, 11.46], [1.41, 0.81, 13.75], [-0.02, 1.67, 16.03], [-0.03, 0.02, 18.24], [-0.0, 3.24, 6.84], [-1.4, 4.06, 9.16], [-1.41, 2.44, 11.46], [0.0, 3.25, 13.75], [-1.43, 4.1, 16.13], [-1.43, 2.49, 18.41], [-1.41, 5.67, 6.84], [-2.81, 6.49, 9.16], [8.44, 4.87, 11.46], [-1.41, 5.68, 13.75], [-2.83, 6.5, 16.1], [8.33, 4.86, 18.79], [-2.81, 8.11, 6.84], [-4.22, 8.93, 9.16], [7.03, 7.31, 11.46], [-2.81, 8.12, 13.75], [-4.23, 8.94, 16.01], [-4.25, 7.31, 18.37], [4.22, 0.8, 6.84], [2.81, 1.62, 9.16], [2.81, 0.0, 11.46], [4.22, 0.81, 13.75], [2.78, 1.65, 16.04], [2.78, 0.01, 18.34], [2.81, 3.24, 6.84], [1.41, 4.06, 9.16], [1.41, 2.44, 11.46], [2.81, 3.25, 13.75], [1.38, 4.11, 16.13], [1.37, 2.49, 18.41], [1.4, 5.67, 6.84], [0.0, 6.49, 9.16], [0.0, 4.87, 11.46], [1.41, 5.68, 13.75], [-0.03, 6.5, 16.13], [-0.04, 4.87, 18.85], [-0.0, 8.11, 6.84], [-1.4, 8.93, 9.16], [-1.41, 7.31, 11.46], [0.0, 8.12, 13.75], [-1.42, 8.93, 16.06], [-1.44, 7.29, 18.49], [7.03, 0.8, 6.84], [5.63, 1.62, 9.16], [5.63, 0.0, 11.46], [7.03, 0.81, 13.75], [5.61, 1.63, 16.05], [-0.04, 9.76, 18.42], [5.62, 3.24, 6.84], [4.22, 4.06, 9.16], [4.22, 2.44, 11.46], [5.63, 3.25, 13.75], [4.18, 4.09, 16.05], [4.17, 2.47, 18.32], [4.22, 5.67, 6.84], [2.81, 6.49, 9.16], [2.81, 4.87, 11.46], [4.22, 5.68, 13.75], [2.78, 6.49, 16.09], [2.84, 4.87, 18.86], [2.81, 8.11, 6.84], [1.41, 8.93, 9.16], [1.41, 7.31, 11.46], [2.81, 8.12, 13.75], [1.38, 8.92, 16.06], [1.37, 7.28, 18.5], [9.84, 0.8, 6.84], [8.44, 1.62, 9.16], [8.44, 0.0, 11.46], [9.84, 0.81, 13.75], [8.43, 1.64, 16.05], [8.41, 0.01, 18.34], [8.44, 3.24, 6.84], [7.03, 4.06, 9.16], [7.03, 2.44, 11.46], [8.44, 3.25, 13.75], [7.03, 4.09, 16.07], [7.0, 2.46, 18.33], [7.03, 5.67, 6.84], [5.63, 6.49, 9.16], [5.63, 4.87, 11.46], [7.03, 5.68, 13.75], [5.6, 6.51, 16.05], [5.58, 4.89, 18.37], [5.62, 8.11, 6.84], [4.22, 8.93, 9.16], [4.22, 7.31, 11.46], [5.63, 8.12, 13.75], [4.19, 8.93, 16.01], [4.17, 7.31, 18.38], [7.45, 0.01, 31.73], [-1.93, 3.12, 31.69], [-3.8, 6.46, 31.18], [3.7, 9.09, 29.83], [7.45, 2.12, 29.78], [-1.93, 4.89, 29.69], [-1.93, 7.52, 28.38], [9.32, 1.17, 27.88], [7.45, 4.21, 27.81], [-3.83, 6.74, 25.1], [7.48, 0.06, 25.0], [-1.92, 3.4, 24.56], [-1.93, 6.03, 23.26], [-0.07, 8.84, 23.16], [7.49, 1.86, 23.02], [7.5, 4.49, 21.63], [-1.9, 7.8, 21.27], [9.33, 1.18, 21.12], [3.7, 0.01, 31.73], [5.57, 3.12, 31.69], [3.7, 6.46, 31.18], [-0.05, 9.09, 29.83], [3.7, 2.12, 29.78], [5.57, 4.89, 29.69], [5.57, 7.52, 28.38], [5.57, 1.17, 27.88], [3.7, 4.21, 27.81], [3.73, 6.74, 25.09], [3.67, 0.06, 25.01], [5.58, 3.42, 24.49], [5.57, 6.02, 23.17], [-3.82, 8.81, 23.1], [3.71, 1.86, 23.03], [3.64, 4.49, 21.65], [5.58, 7.8, 21.16], [5.59, 1.14, 21.15], [-0.05, 0.01, 31.73], [1.82, 3.12, 31.69], [-0.05, 6.46, 31.18], [-3.8, 9.09, 29.83], [-0.06, 2.12, 29.78], [1.82, 4.89, 29.69], [1.82, 7.52, 28.38], [1.82, 1.17, 27.88], [-0.05, 4.21, 27.81], [-0.06, 6.75, 25.15], [-0.04, 0.05, 25.01], [1.82, 3.4, 24.56], [1.81, 6.02, 23.27], [3.74, 8.84, 23.1], [-0.05, 1.85, 23.04], [-0.06, 4.5, 21.7], [1.8, 7.8, 21.29], [1.84, 1.18, 21.14]], "largest_force_eV_per_A": 0.067}, "run_times": ["structure search with the learned potential PET-MAD and D3 (150 atoms): 209 s on 16 vCPUs (AMD EPYC).", "r²SCAN+rVV10 relaxation of a slab in our DFT code, 3 runs (54 to 150 atoms): 15 to 562 s each on 16 vCPUs (AMD EPYC).", "r²SCAN+rVV10 single point of a slab in our DFT code, 3 runs (54 to 150 atoms): 24 to 183 s each on 16 vCPUs (AMD EPYC, Intel Xeon)."]}